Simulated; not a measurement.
{"formula": "TiMoGaC", "space_group": "P-6m2", "property": "orbital make-up of the electronic states", "method": {"name": "r²SCAN, with Löwdin's projections of the states", "program": "our DFT code", "known_error": "In our tests on 61 crystals, our DFT code and VASP agreed within 0.05 eV on a centre and 1 point on a share nine times in ten, but another choice of orbitals often changes a share by 10 to 60% of itself, and typically moves a centre by 0.1 eV, or by 0.3 for an early metal's d and 0.7 for a metal's p."}, "notes": ["Our DFT code projects the states on free atoms' orbitals, made orthogonal by Löwdin's method, and our own script averages over energy, so counts and shares are approximate.", "A shell's centre is the mean energy of the middle 80% of its filled states, over all its element's atoms, and its marks are the means around their 10% and 90% points. Its count includes its share of the bonds, so a formally empty shell has one too.", "Energies are from the Fermi level, and states are counted down to −17 eV. A shell may have gaps between its marks, so its centre is a mean and needn't be a level. Weight in a distant band can pull a mark far out, and the centre too.", "Densities of states are of both spins, and are converged to about 5%, except beside narrow peaks and in dips. Those at the Fermi level are averaged over about 0.1 eV, so beside a steep edge they take in its tail.", "The rest of the states lies in shells that aren't named, such as most elements' outer s, or in no orbital, as between the atoms. Most metals' empty p shells aren't projected on, so their neighbours' counts and shares take in part of that weight."], "structure": {"cell": {"a": 3.046, "c": 13.199}, "sites": [["Ti", "2g", 0, 0, 0.3361], ["Mo", "2h", "1/3", "2/3", 0.1604], ["Ga", "1a", 0, 0, 0], ["Ga", "1d", "1/3", "2/3", 0.5], ["C", "2i", "2/3", "1/3", 0.2506]], "relaxed_in": "r²SCAN", "starting_structure": "a calculated one from the Open Quantum Materials Database"}, "values": {"filled_shells": {"Ti 3d": {"electrons_per_atom": 2.8, "centre_eV": -2.79, "lower_mark_eV": -7.1, "upper_mark_eV": -0.5}, "Mo 4d": {"electrons_per_atom": 5.1, "centre_eV": -3.4, "lower_mark_eV": -7.7, "upper_mark_eV": -0.7}, "Ga 4s": {"electrons_per_atom": 1.2, "centre_eV": -6.54, "lower_mark_eV": -9.2, "upper_mark_eV": -3.3}, "Ga 4p": {"electrons_per_atom": 2.2, "centre_eV": -3.23, "lower_mark_eV": null, "upper_mark_eV": -1.1}, "C 2p": {"electrons_per_atom": 3.2, "centre_eV": -4.75, "lower_mark_eV": -6.2, "upper_mark_eV": -3.0}}, "states_at_the_fermi_level_per_eV_per_atom": 0.48, "mean_states_per_eV_per_atom_in_ranges_from_the_fermi_level": {"−1.5 to 0 eV": 0.4, "−0.3 to 0 eV": 0.37, "0 to 0.3 eV": 0.51, "0 to 1.5 eV": 0.59}, "shares_at_the_fermi_level_percent": {"Mo 4d": 40, "Ti 3d": 39, "Ga 4p": 12, "C 2p": 4, "Ga 4s": 1, "the rest": 3}, "states_at_the_fermi_level_per_eV_per_atom_of_its_element": {"Ti 3d": 0.75, "Mo 4d": 0.77, "Ga 4s": 0.017, "Ga 4p": 0.23, "C 2p": 0.077}}, "ground_state": {"method": "r²SCAN", "program": "our DFT code", "energy_above_hull_meV_per_atom": 31, "magnetic_order": "none"}, "notes_on_the_results": {"notes": ["Part of Ga 4p lies far down, among the s bands, which pull its lower mark down to −7.7 eV, so that isn't given as a value.", "Within 1.5 eV of the Fermi level the density of states, per eV and atom and averaged over about 0.1 eV, is highest (0.81) at −1.45 eV. It stays above half of that from −1.73 to −1.27 eV, which reaches beyond those 1.5 eV. Within 1.5 eV of the Fermi level it is lowest (0.21) at −0.90 eV."]}, "run_times": {"this_property": ["Our DFT code, r²SCAN single point with density of states (8 atoms, 507 k-points, 3,125-point k-mesh for the density of states): 46 s on 4 vCPUs (AMD EPYC)."]}}